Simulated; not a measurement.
{"formula": "C5H12N8O8", "space_group": "I-4", "property": "electric field gradients and quadrupole couplings", "method": {"name": "r²SCAN+rVV10", "program": "dft", "known_error": "In our tests on 74 crystals, 83 quadrupole couplings of various elements lay typically 10% from the measured ones, and within 25% four times in five, though small ones can be far off."}, "notes": ["The gradients are for atoms at rest. Vzz is the tensor's principal value of largest size. A coupling is the size of eQVzz/h, for the isotope's tabulated quadrupole moment Q (Stone, IAEA, INDC(NDS)-0833, 2021). A site's number counts its element's sites in the structure's order.", "Our tests had no ²H, and no ¹⁴N in a molecule. Where water or a CH₃, NH₃ or NH₄ group turns, a measured coupling is an average, and can be far smaller.", "The remaining notes are on the crystal's structure and ground state.", "In a crystal of molecules, the gap in r²SCAN+rVV10 was typically 35 to 45% narrower than by G₀W₀ in our tests."], "caution": "Some of these results are doubtful; see the notes after them.", "values": {"sites": {"C1": {"Vzz_1e21_V_per_m2": 0.0}, "C2": {"Vzz_1e21_V_per_m2": 3.78, "asymmetry": 0.43}, "H1": {"Vzz_1e21_V_per_m2": 3.32, "asymmetry": 0.2, "isotope": "2H", "quadrupole_coupling_size_MHz": 0.229, "highest_NQR_line_MHz": 0.183}, "H2": {"Vzz_1e21_V_per_m2": 2.56, "asymmetry": 0.09, "isotope": "2H", "quadrupole_coupling_size_MHz": 0.177, "highest_NQR_line_MHz": 0.137}, "H3": {"Vzz_1e21_V_per_m2": 2.61, "asymmetry": 0.09, "isotope": "2H", "quadrupole_coupling_size_MHz": 0.18, "highest_NQR_line_MHz": 0.139}, "O1": {"Vzz_1e21_V_per_m2": 21.3, "asymmetry": 0.95, "isotope": "17O", "quadrupole_coupling_size_MHz": 13.2, "highest_NQR_line_MHz": 3.51}, "O2": {"Vzz_1e21_V_per_m2": 21.4, "asymmetry": 0.86, "isotope": "17O", "quadrupole_coupling_size_MHz": 13.3, "highest_NQR_line_MHz": 3.59}, "N1": {"Vzz_1e21_V_per_m2": -10.8, "asymmetry": 0.76, "Vzz_axis": "at 90° to the line to its nearest atom, an H", "isotope": "14N", "quadrupole_coupling_size_MHz": 5.34, "highest_NQR_line_MHz": 5.02}, "N2": {"Vzz_1e21_V_per_m2": -0.81, "asymmetry": 0.72, "Vzz_axis": "at 86° to its shortest bond (to O)", "isotope": "14N", "quadrupole_coupling_size_MHz": 0.401, "highest_NQR_line_MHz": 0.373}}}, "structure": {"cell": {"a": 9.562, "c": 5.993}, "sites": [["C", "2a", 0, 0, 0], ["C", "8g", 0.0188, 0.1265, 0.1557], ["H", "8g", 0.0486, 0.6829, 0.9879], ["H", "8g", 0.0728, 0.8646, 0.2635], ["H", "8g", 0.1099, 0.1118, 0.2628], ["O", "8g", 0.0593, 0.6581, 0.5638], ["O", "8g", 0.2352, 0.2461, 0.5556], ["N", "8g", 0.0337, 0.2599, 0.0438], ["N", "8g", 0.1573, 0.3206, 0.0101]], "relaxed_in": "r²SCAN+rVV10", "starting_structure": "a measured one from the Crystallography Open Database"}, "ground_state": {"method": "r²SCAN+rVV10", "program": "dft", "energy_above_hull_meV_per_atom": 570, "magnetic_order": "none"}, "notes_on_the_results": {"notes": ["By Löwdin's projections, N1's p orbital along the axis of Vzz holds 1.62 electrons, and the two across it 1.16 each on average; N2's p orbital along the axis of Vzz holds 1.18 electrons, and the two across it 1.01 each on average. These counts move charge from anions to cations, so they compare only between sites with like neighbours, and to about 0.03 electron. In our tests such counts followed large changes of a gradient, but not always those of about 10%.", "At C1, Vzz is under 0.005 in size, and is counted as zero.", "Where the asymmetry is near 1, Vzz's sign and axis say little.", "The remaining notes are on the crystal's structure and ground state.", "Its volume ends 7% smaller than in the measured structure from which it began. The calculation leaves out thermal and zero-point expansion."]}, "run_times": {"this_property": ["r²SCAN+rVV10 single point with electric field gradients (33 atoms, 160 k-points): 11 s on 16 vCPUs (AMD EPYC).", "r²SCAN+rVV10 single point (33 atoms, 160 k-points): 20 s on 16 vCPUs (AMD EPYC).", "Together these used 8.3 vCPU-minutes."]}}